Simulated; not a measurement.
{"property": "hyperfine couplings of a paramagnetic defect, as ESR and ENDOR would see them", "host": "silicon", "formula": "Si", "defect": "Au on a site of Si next to Ge on a site of Si", "symbol": "Au_Si–Ge_Si", "charge": 1, "spin_S": "1", "method": "Every coupling is calculated by DFT, and not measured, in the plane-wave PAW program VASP 6.6.1 (a patched build), with the tensors as in Szász, Hornos, Marsman and Gali (Phys. Rev. B 88, 075202). Each is under its method's name: the screened hybrid HSE06; DD-PBE0, an unscreened hybrid with a share of 1/ε∞ = 0.089 of exact exchange (with ε∞ from HSE06 in our DFT code); the meta-GGA r²SCAN; or the GGA PBEsol. With less exact exchange a trapped carrier tends to spread further. The cell has 216 sites, on r²SCAN's lattice from our DFT code, with the Γ point alone, a cutoff of 400 eV and the PAW files Au, Ge_GW and Si_GW. The starting structure and the spin came from an earlier search over sites, shapes and spins, in r²SCAN and HSE06 in our DFT code. That state was first relaxed more tightly in HSE06 in that program. HSE06 relaxed it at that spin, aiming at forces under 0.05 eV/Å. Each method was then made self-consistent at that one structure and spin, from HSE06's orbitals. To show the one k-point's error, which is probably smaller in the hybrids, PBEsol was also run on a 2×2×2 Monkhorst–Pack mesh. The contact term includes VASP's perturbative term for the core's polarisation at Au, which VASP finds with a GGA's potential in every method. It leaves out the frozen core's polarisation at Ge and Si. No quadrupole coupling is given for Au and Ge, as the field gradient there depends too much on the PAW file or on spin–orbit coupling. No zero-field splitting is given, since this method can't give one for spins on heavier atoms or on separate anions. The calculation is scalar-relativistic, with no spin–orbit coupling, and so has no g shift and no orbital term. It has no vibrations either. Nuclear spins, moments and abundances are from EasySpin's table, after Stone (IAEA INDC(NDS)-0658 and 0650).", "lab_check": "For transition-metal guests' own nuclei, the method missed its check against 28 measured couplings: HSE06's median error in a coupling's size was 39%, with 8 within 30%. DD-PBE0's was 39%, r²SCAN's 51% and PBEsol's 48%. Even the 16 d³ and d⁵ ions of V to Fe, which have little orbital moment, were all too small in size in HSE06, by 30 to 57%. The 5 d⁷ and d⁸ ions of Co, Ni and Cu, whose orbital term is left out, were all too large, by 15 to 216%. For nuclei other than transition-metal guests' own, the method passed its check against 73 measured couplings of 45 centres: HSE06's median error in a coupling's size was 7%, with 65 within 30%. DD-PBE0's was 7%, r²SCAN's 10% and PBEsol's 19%. HSE06's median error in 16 measured quadrupole couplings' sizes was 8%, and 58 of 71 centres had the point group of their source's model. Signs weren't checked, and many of the measured values were read from abstracts or from others' tables. Another 8 measured centres have no finished calculation.", "known_error": "In tests in HSE06 on a few centres, the largest coupling of the atom with the most spin changed by up to 7% in a cell twice as large (5 centres, in SiC, AlN, Si₃N₄ and HfO₂), by up to 3% with a higher cutoff and finer grids (9 centres), and by under 1% when relaxed further (10). In the first two of those tests, weaker couplings changed by up to 11% and 6%. All of those were at the Γ point. For five more centres in smaller cells of InGaZnO₄, In₂O₃ and ZnO, three of them at a mean-value point, the higher cutoff and finer grids changed none by over 4%. In narrower gaps the spin reaches further, and the errors are larger: for Se⁺ in Si, in PBEsol, 512 sites on a mesh changed the nearest Si's coupling by about 20%, and a weaker one by over a factor of two. Each PAW file was tested on a few small radicals or free ions, against all-electron X2C in PySCF in the same functional, with the coupling's operator by our own code. Each isotope below has VASP's error in a for the worst test with s-like spin, and for the worst with pure p or d spin, whose a comes from polarisation alone, where there was such a test. Those errors are percentages of the all-electron HSE06 value, and a positive one lies on the side away from zero. With p or d spin, much of r²SCAN's and PBEsol's difference from HSE06 in a is this error in the core's treatment, so b and the atoms' spins compare the functionals more fairly. The field gradients weren't tested in that way. Quadrupole couplings of B, Zn, Ga, Ge and In may be somewhat off. Searching 61 defects again, with three times the random moves, found a lower state at 7 of their 183 stable charges (4%).", "definitions": "Couplings are for H = S·A·I, with the state's whole spin S, and include the sign of the isotope's magnetic moment. The isotropic part a is the contact term. The axial part b is half of the dipolar principal value of largest size, so an axial tensor has a + 2b along its axis and a − b across it. At g = 2, 28.0 MHz splits a line by 1 mT. Vzz is the electric field gradient's principal value of largest size, and η is |Vxx − Vyy|/|Vzz|. In the methods other than HSE06, b and Vzz are from the principal values whose axes lie nearest to HSE06's. An atom's spin is the net spin, in electrons, of all the space that is nearer to it than to any other atom, so a vacancy's is shared among its neighbours. The parts by angular momentum are those within its PAW sphere, which misses much of a diffuse orbital and can take in some of a neighbour's. Places are in Å from the defect's middle. They and the axes are in the Cartesian frame of the primitive cell below. A small v is a vacancy.", "notes": ["Another state, with S = 0, was relaxed too, and in HSE06 lies 0.00 eV above this one, which is too close to tell which is the ground state.", "In PBEsol on the mesh a level is partly filled, or a filled one lies above an empty one, so there the state isn't a gapped ground state at this spin.", "Spin lies in the d shell of Au. Except in high-spin d⁵ and octahedral d³, the missing orbital term can change its couplings by up to a factor of three, or even their sign."], "structure_in_HSE06": {"in_words": "One Ge lies on a 4-fold site of Si, with 3 Si at 2.39 to 2.40 Å and 1 Au at 2.58 Å. One Au lies on a 4-fold site of Si, with 3 Si at 2.43 Å and 1 Ge at 2.58 Å. Those two atoms are 2.58 Å apart.", "atoms_as_element_x_y_z_spin": ["Ge 0.75 -0.74 -0.74 0.03", "Au -0.75 0.74 0.74 0.34", "Si 2.07 0.74 -2.07 0.02", "Si 2.07 -2.07 0.74 0.02", "Si -0.74 -2.07 -2.07 0.02", "Si -2.07 2.07 -0.80 0.26", "Si -2.07 -0.80 2.07 0.26", "Si 0.80 2.07 2.07 0.26"]}, "spin_on_all_atoms_by_element": {"HSE06": {"Au": 0.34, "Ge": 0.03, "Si": 1.63}, "DD-PBE0": {"Au": 0.32, "Ge": 0.03, "Si": 1.65}, "r²SCAN": {"Au": 0.32, "Ge": 0.03, "Si": 1.65}, "PBEsol": {"Au": 0.29, "Ge": 0.03, "Si": 1.68}, "PBEsol on the mesh": {"Au": 0.31, "Ge": 0.1, "Si": 1.59}}, "isotopes": {"¹⁹⁷Au": {"I": "3/2", "γ/2π_MHz/T": 0.741, "Q_barn": 0.547, "natural_abundance_percent": 100.0, "tests_on_radicals": {"with pure d spin": {"all_electron_a_in_HSE06_MHz": -179, "VASP's_error_percent": {"HSE06": -9, "PBEsol": 14}}, "with s-like spin": {"all_electron_a_in_HSE06_MHz": 2786, "VASP's_error_percent": {"HSE06": 5, "r²SCAN": 8, "PBEsol": 12}}, "VASP's_error_in_b_in_HSE06_percent": 25}}, "⁷³Ge": {"I": "9/2", "γ/2π_MHz/T": -1.49, "Q_barn": -0.19, "natural_abundance_percent": 7.73, "tests_on_radicals": {"with s-like spin": {"all_electron_a_in_HSE06_MHz": -209, "VASP's_error_percent": {"HSE06": 1, "r²SCAN": -2, "PBEsol": 1}}, "with pure p spin": {"all_electron_a_in_HSE06_MHz": -60.2, "VASP's_error_percent": {"HSE06": -3, "r²SCAN": -14, "PBEsol": 0}}, "VASP's_error_in_b_in_HSE06_percent": 1}}, "²⁹Si": {"I": "1/2", "γ/2π_MHz/T": -8.465, "natural_abundance_percent": 4.6832, "tests_on_radicals": {"with s-like spin": {"all_electron_a_in_HSE06_MHz": -416, "VASP's_error_percent": {"HSE06": 1, "r²SCAN": -5, "PBEsol": 2}}, "with pure p spin": {"all_electron_a_in_HSE06_MHz": -145, "VASP's_error_percent": {"HSE06": 3, "r²SCAN": -15, "PBEsol": 8}}, "VASP's_error_in_b_in_HSE06_percent": -1}}}, "about_the_shells": "No symmetry was imposed on the runs. The approximate point group has those of the crystal's operations that keep the nearby atoms within 0.07 Å (0.2 Å in a flexible network, if its bonds match), and the main spins and their couplings within 15%, in HSE06 or on a mesh if one was run. Spins and tensors are averaged over it, since the supercell and its k-point often have less symmetry than the defect. Where they split like nuclei by more than that, the group found is too low. A shell is the nuclei of one element that lie about as far from the defect's middle and whose principal values match within about 5% of the largest, by symmetry or by chance. Its values are their mean, and its place, neighbours and axis are those of one of them. Only the defect's own atoms, those with the most spin and the most strongly coupled are given, and none that lies nearly as close to the defect's image in the next cell. The values are for one frozen structure, whose spin can be gathered on fewer atoms than ESR finds. A real centre that hops or tunnels between like distortions shows their average, and one on another of the host's sites may differ.", "approximate_point_group": "C3v", "shells": [{"nucleus": "¹⁹⁷Au", "count": 1, "role": "the defect's own and the one with the most spin in HSE06", "place_Å": "-0.75 0.74 0.74", "neighbours": "3 Si at 2.43 Å and 1 Ge at 2.58 Å", "spin_on_each_atom": {"HSE06": 0.344, "DD-PBE0": 0.32, "r²SCAN": 0.323, "PBEsol": 0.286, "PBEsol on the mesh": 0.31}, "spin_in_its_sphere_in_HSE06": {"s": -0.006, "p": 0.172, "d": 0.06}, "isotropic_a_MHz": {"HSE06": -40.4, "DD-PBE0": -29.6, "r²SCAN": -43.1, "PBEsol": -15.0, "PBEsol on the mesh": -15.8}, "core's_part_of_a_in_HSE06_MHz": -2.9, "axial_b_MHz": {"HSE06": -10.3, "DD-PBE0": -9.27, "r²SCAN": -9.42, "PBEsol": -8.03, "PBEsol on the mesh": -5.41}, "principal_values_in_HSE06_MHz": [-61.1, -30.0, -30.0], "axis_of_b_in_HSE06": "0.58 -0.58 -0.58"}, {"nucleus": "⁷³Ge", "count": 1, "role": "the defect's own", "caution": "Some of these results are doubtful; see the notes after them.", "place_Å": "0.75 -0.74 -0.74", "from_the_nearest_atom_with_the_most_spin_Å": 2.58, "neighbours": "3 Si at 2.39 to 2.40 Å and 1 Au at 2.58 Å", "spin_on_each_atom": {"HSE06": 0.025, "DD-PBE0": 0.029, "r²SCAN": 0.027, "PBEsol": 0.032, "PBEsol on the mesh": 0.097}, "spin_in_its_sphere_in_HSE06": {"s": -0.001, "p": 0.006, "d": 0.005}, "isotropic_a_MHz": {"HSE06": 2.14, "DD-PBE0": 1.91, "r²SCAN": 1.16, "PBEsol": 1.46, "PBEsol on the mesh": -6.17}, "axial_b_MHz": {"HSE06": 0.03, "DD-PBE0": 0.0, "r²SCAN": -0.07, "PBEsol": 0.05, "PBEsol on the mesh": -1.91}, "principal_values_in_HSE06_MHz": [2.21, 2.11, 2.11], "notes_on_the_results": {"caution": ["Between the one k-point and the mesh, PBEsol differs by over a third in this shell's largest hyperfine coupling, so every method is rough there."]}}, {"nucleus": "²⁹Si", "count": 3, "place_Å": "0.80 2.07 2.07", "from_the_nearest_atom_with_the_most_spin_Å": 2.43, "neighbours": "3 Si at 2.34 to 2.37 Å and 1 Au at 2.43 Å", "spin_on_each_atom": {"HSE06": 0.259, "DD-PBE0": 0.234, "r²SCAN": 0.241, "PBEsol": 0.203, "PBEsol on the mesh": 0.196}, "spin_in_its_sphere_in_HSE06": {"s": 0.01, "p": 0.097, "d": 0.004}, "isotropic_a_MHz": {"HSE06": -39.0, "DD-PBE0": -33.5, "r²SCAN": -41.8, "PBEsol": -30.7, "PBEsol on the mesh": -32.2}, "axial_b_MHz": {"HSE06": -15.7, "DD-PBE0": -13.9, "r²SCAN": -14.5, "PBEsol": -11.7, "PBEsol on the mesh": -11.0}, "principal_values_in_HSE06_MHz": [-70.4, -23.7, -23.0], "axis_of_b_in_HSE06": "0.61 0.56 0.56"}, {"nucleus": "²⁹Si", "count": 6, "place_Å": "-4.77 -3.44 2.03", "from_the_nearest_atom_with_the_most_spin_Å": 5.95, "neighbours": "4 Si at 2.35 to 2.36 Å", "spin_on_each_atom": {"HSE06": 0.033, "DD-PBE0": 0.033, "r²SCAN": 0.034, "PBEsol": 0.033, "PBEsol on the mesh": 0.029}, "spin_in_its_sphere_in_HSE06": {"s": 0.002, "p": 0.014, "d": 0.001}, "isotropic_a_MHz": {"HSE06": -8.64, "DD-PBE0": -8.21, "r²SCAN": -10.7, "PBEsol": -8.74, "PBEsol on the mesh": -9.82}, "axial_b_MHz": {"HSE06": -2.37, "DD-PBE0": -2.32, "r²SCAN": -2.36, "PBEsol": -2.19, "PBEsol on the mesh": -1.84}, "principal_values_in_HSE06_MHz": [-13.4, -6.4, -6.16], "axis_of_b_in_HSE06": "0.62 0.62 -0.48"}, {"nucleus": "²⁹Si", "count": 3, "place_Å": "-4.75 4.75 -0.71", "from_the_nearest_atom_with_the_most_spin_Å": 5.85, "neighbours": "4 Si at 2.36 to 2.37 Å", "spin_on_each_atom": {"HSE06": 0.021, "DD-PBE0": 0.021, "r²SCAN": 0.021, "PBEsol": 0.021, "PBEsol on the mesh": 0.023}, "spin_in_its_sphere_in_HSE06": {"s": 0.001, "p": 0.009, "d": 0.001}, "isotropic_a_MHz": {"HSE06": -5.62, "DD-PBE0": -5.12, "r²SCAN": -6.66, "PBEsol": -4.96, "PBEsol on the mesh": -8.6}, "axial_b_MHz": {"HSE06": -1.56, "DD-PBE0": -1.53, "r²SCAN": -1.56, "PBEsol": -1.46, "PBEsol on the mesh": -1.43}, "principal_values_in_HSE06_MHz": [-8.74, -4.16, -3.97], "axis_of_b_in_HSE06": "0.58 -0.58 0.57"}, {"nucleus": "²⁹Si", "count": 6, "place_Å": "-3.42 -2.09 0.66", "from_the_nearest_atom_with_the_most_spin_Å": 3.9, "neighbours": "4 Si at 2.34 to 2.36 Å", "spin_on_each_atom": {"HSE06": 0.038, "DD-PBE0": 0.039, "r²SCAN": 0.036, "PBEsol": 0.039, "PBEsol on the mesh": 0.035}, "spin_in_its_sphere_in_HSE06": {"s": 0.001, "p": 0.011, "d": 0.004}, "isotropic_a_MHz": {"HSE06": -3.91, "DD-PBE0": -3.89, "r²SCAN": -6.45, "PBEsol": -4.54, "PBEsol on the mesh": -5.97}, "axial_b_MHz": {"HSE06": -2.1, "DD-PBE0": -2.03, "r²SCAN": -2.01, "PBEsol": -1.88, "PBEsol on the mesh": -1.62}, "principal_values_in_HSE06_MHz": [-8.11, -1.96, -1.65], "axis_of_b_in_HSE06": "0.67 0.64 0.38"}, {"nucleus": "²⁹Si", "count": 3, "place_Å": "-0.74 -2.07 -2.07", "from_the_nearest_atom_with_the_most_spin_Å": 3.98, "neighbours": "3 Si at 2.35 to 2.38 Å and 1 Ge at 2.40 Å", "spin_on_each_atom": {"HSE06": 0.017, "DD-PBE0": 0.017, "r²SCAN": 0.018, "PBEsol": 0.018, "PBEsol on the mesh": 0.023}, "spin_in_its_sphere_in_HSE06": {"s": 0.001, "p": 0.007}, "isotropic_a_MHz": {"HSE06": -3.23, "DD-PBE0": -2.88, "r²SCAN": -4.33, "PBEsol": -2.67, "PBEsol on the mesh": -4.34}, "axial_b_MHz": {"HSE06": -1.28, "DD-PBE0": -1.3, "r²SCAN": -1.32, "PBEsol": -1.27, "PBEsol on the mesh": -1.28}, "principal_values_in_HSE06_MHz": [-5.79, -2.05, -1.85], "axis_of_b_in_HSE06": "0.63 0.55 0.55"}, {"nucleus": "²⁹Si", "count": 6, "place_Å": "-6.12 -4.79 0.66", "from_the_nearest_atom_with_the_most_spin_Å": 7.72, "neighbours": "4 Si at 2.35 to 2.36 Å", "spin_on_each_atom": {"HSE06": 0.014, "DD-PBE0": 0.015, "r²SCAN": 0.015, "PBEsol": 0.016, "PBEsol on the mesh": 0.013}, "spin_in_its_sphere_in_HSE06": {"s": 0.001, "p": 0.006, "d": 0.001}, "isotropic_a_MHz": {"HSE06": -2.79, "DD-PBE0": -2.68, "r²SCAN": -3.82, "PBEsol": -2.93, "PBEsol on the mesh": -4.61}, "axial_b_MHz": {"HSE06": -1.02, "DD-PBE0": -1.07, "r²SCAN": -1.09, "PBEsol": -1.12, "PBEsol on the mesh": -0.72}, "principal_values_in_HSE06_MHz": [-4.83, -1.83, -1.7], "axis_of_b_in_HSE06": "0.67 0.68 0.31"}], "agreement_between_methods": {"about": "Each is against HSE06. The overlap is 1 − Σ|s − s′|/Σ(|s| + |s′|) over all atoms, and is 1 where their spins are the same. The counts and the mean are over the shells above that have a principal value of 5 MHz or more in HSE06, and the mean is of the changes' sizes, in the principal value whose axis lies nearest to that of HSE06's largest.", "DD-PBE0": {"overlap_of_the_atoms'_spins": 0.95, "shells_with_the_same_sign_of_a": "6 of 6", "same_strongest_shell": true, "mean_change_in_the_largest_principal_value_percent": 9}, "r²SCAN": {"overlap_of_the_atoms'_spins": 0.96, "shells_with_the_same_sign_of_a": "6 of 6", "same_strongest_shell": true, "mean_change_in_the_largest_principal_value_percent": 13}, "PBEsol": {"overlap_of_the_atoms'_spins": 0.89, "shells_with_the_same_sign_of_a": "6 of 6", "same_strongest_shell": true, "mean_change_in_the_largest_principal_value_percent": 16}}, "host_crystal": {"space_group": "Fd-3m", "primitive_cell_Å": ["0.0000 2.7221 -2.7221", "-2.7221 -2.7221 0.0000", "0.0000 2.7221 2.7221"], "supercell_matrix": [[-3, -6, -3], [-3, 0, 3], [-3, 0, -3]], "nearest_image_Å": 16.3}, "run_times": ["a rough start in PBEsol or PBEsol+U, an HSE06 relaxation, and the couplings in HSE06 and then in the three other methods, and in PBEsol on a mesh, in VASP (216 atoms): 6,477 s on 32 vCPUs (Intel Xeon).", "a rough start in PBEsol or PBEsol+U and an HSE06 relaxation of the other state, in VASP (216 atoms): 7,896 s on 32 vCPUs (AMD EPYC)."]}